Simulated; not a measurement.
{"formula": "SrMg5Ga2", "space_group": "Immm", "property": "plasma frequency and Fermi velocity", "method": {"name": "r²SCAN", "program": "The DFT code and BoltzTraP2 26.3.1", "known_error": "In our tests on 28 metals, its plasma frequencies missed the measured ones by 13% in the median and were mostly too high, most of all in the magnets Fe and FeSn, at 1.7 and 2.6 times the measured."}, "notes": ["BoltzTraP2 interpolated the bands from 537 irreducible k-points. The sums over the Fermi surface are at 300 K, without spin–orbit coupling. The plasma frequency is Drude's, unscreened. All electrons are taken to have one mean free path λ, which isn't calculated. Correlations that make electrons heavier are left out."], "structure": {"cell": {"a": 4.436, "b": 8.226, "c": 10.525}, "sites": [["Sr", "2a", 0, 0, 0], ["Mg", "2d", 0.5, 0, 0.5], ["Mg", "8l", 0, 0.1823, 0.3413], ["Ga", "4j", 0.5, 0, 0.2403]], "relaxed_in": "r²SCAN", "starting_structure": "a calculated one from the Alexandria database"}, "values": {"plasma_frequency_eV": 4.49, "rms_fermi_velocity_1e5_m_per_s": 6.91, "resistivity_times_mean_free_path_1e-16_ohm_m2": 17.7, "lowest_plasma_frequency_eV": 4.33, "highest_plasma_frequency_eV": 4.63, "resistivity_times_mean_free_path_along_best_axis_1e-16_ohm_m2": 16.4, "resistivity_times_mean_free_path_along_worst_axis_1e-16_ohm_m2": 18.9}, "ground_state": {"method": "r²SCAN", "program": "dft", "energy_above_hull_meV_per_atom": 0, "magnetic_order": "none"}, "notes_on_the_results": {"notes": ["The plasma frequency is 4.63 eV along c, 4.50 along b and 4.33 along a, with a root mean square of 4.49. On their own k-mesh, these sums have 0.39 states per eV and atom at the Fermi level.", "The resistivity times λ is 16.4 × 10⁻¹⁶ Ω m² along c, 18.1 along b and 18.9 along a, with a harmonic mean of 17.7."]}, "run_times": {"this_property": ["r²SCAN single point with band energies (8 atoms, 288 k-points, bands at 78 k-points): 17 s on 4 vCPUs (AMD EPYC).", "r²SCAN single point with band energies, 4 runs (8 atoms, 288 k-points): from 12 s (bands at 192 k-points) to 15 s (bands at 320 k-points) on 16 vCPUs (AMD EPYC), summing to 52 s.", "BoltzTraP2, band interpolation and Boltzmann transport, 3 runs (8 atoms, 5 bands): from 5 s (78 irreducible k-points) to 7 s (537 irreducible k-points) on 4 vCPUs (AMD EPYC), summing to 17 s.", "Together these used 16 vCPU-minutes."]}}